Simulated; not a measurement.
{"formula": "Ti4ZnSnN2", "space_group": "P-6m2", "property": "relaxed structure and formation energy", "method": {"name": "r²SCAN", "program": "dft", "known_error": "On compounds other than oxides and halides in our tests, it missed measured formation enthalpies by 0.06 eV per atom and volumes by 1.6% on average. Its competing phases and elements may have used any of our builds. Put on one zero, their energies agreed within 0.13 meV per atom in nine of ten, but about one magnetic run in fifty ended in another state."}, "notes": ["A learned potential took the relaxation's first steps, and DFT finished it. No distortion of lower symmetry was looked for, except any that an order of spins or orbitals brings, so the crystal may be unstable against one.", "The values with spin–orbit coupling rest on a further run, with no atom moved. All the others leave it out.", "The hull is built from a list of measured and predicted phases of these elements, in the same method. Most of those were relaxed by a learned potential and then loosely by DFT, which in a few left the potential's cell as it was.", "In our tests the cohesive energies of 22 transition metals missed by 0.4 eV per atom on average, and a compound carries its elements' errors in proportion.", "The states at the Fermi level are averaged over about 0.1 eV.", "A label such as Ti1 counts that element's sites, in the structure's order.", "Our list of phases has no other structure of this formula, so none was compared."], "structure": {"cell": {"a": 3.059, "c": 13.476}, "sites": [["Ti", "2g", 0, 0, 0.3278], ["Ti", "2h", "1/3", "2/3", 0.1616], ["Zn", "1a", 0, 0, 0], ["Sn", "1d", "1/3", "2/3", 0.5], ["N", "2i", "2/3", "1/3", 0.2424]], "relaxed_in": "r²SCAN", "before_relaxation": {"source": "a calculated one from the Open Quantum Materials Database", "space_group": "P-6m2", "cell": {"a": 3.068, "c": 13.499}, "sites": [["Ti", "2g", 0, 0, 0.3278], ["Ti", "2h", "1/3", "2/3", 0.1616], ["Zn", "1a", 0, 0, 0], ["Sn", "1d", "1/3", "2/3", 0.5], ["N", "2i", "2/3", "1/3", 0.2427]]}}, "values": {"formation_energy_eV_per_atom": -1.143, "energy_above_hull_meV_per_atom": 39, "cohesive_energy_eV_per_atom": 5.27, "band_gap_eV": 0.0, "states_at_fermi_level_per_eV_per_atom": 0.54, "unenhanced_sommerfeld_coefficient_mJ_per_K2_per_mol_of_atoms": 1.27, "density_g_per_cm3": 6.14, "volume_Å3_per_atom": 13.65, "magnetic_order": "none", "formation_energy_with_spin_orbit_eV_per_atom": -1.143, "band_gap_with_spin_orbit_eV": 0.0, "states_at_fermi_level_with_spin_orbit_per_eV_per_atom": 0.54, "dimensions_of_bonding": 3, "is_polar": false, "nearest_neighbours_Å": {"Ti–N": 2.07, "Ti–Zn": 2.8, "Ti–Sn": 2.92}, "neighbours": {"Ti1": "3 N at 2.11 Å, 9 Ti (3 at 2.85 and 6 at 3.06 Å) and 3 Sn at 2.92 Å", "Ti2": "3 N at 2.07 Å, 3 Zn at 2.80 Å and 9 Ti (3 at 2.85 and 6 at 3.06 Å)", "Zn": "6 Ti at 2.80 Å and 6 Zn at 3.06 Å [anticuboctahedron]", "Sn": "6 Ti at 2.92 Å and 6 Sn at 3.06 Å [anticuboctahedron]", "N": "6 Ti (3 at 2.07 and 3 at 2.11 Å) [NTi₆ octahedron, angles 86 to 95°]"}, "lowest_mixture_of_other_formulas": [{"formula": "Ti6N5", "space_group": "C2/m", "share_of_atoms": 0.55, "formation_energy_eV_per_atom": -1.854, "structure_is_from": "Alexandria"}, {"formula": "Ti5ZnSn3", "space_group": "P6_3/mcm", "share_of_atoms": 0.274, "formation_energy_eV_per_atom": -0.424, "structure_is_by_analogy": true}, {"formula": "Ti2Zn5Sn", "space_group": "Pbam", "share_of_atoms": 0.151, "formation_energy_eV_per_atom": -0.253, "structure_is_by_analogy": true}, {"formula": "Ti2Sn3", "space_group": "Cmce", "share_of_atoms": 0.024, "formation_energy_eV_per_atom": -0.303, "structure_is_from": "the Materials Project"}], "energy_above_that_mixture_meV_per_atom": 39}, "notes_on_the_results": {"notes": ["Through its 3 N, each Ti shares edges with 3 Ti, and corners with 9 Ti (Ti–N–Ti 93 to 179°). That count leaves out Zn and Sn.", "The formation energy is relative to ω-Ti (lower in r²SCAN than its usual form), hcp Zn, grey Sn and N₂ molecules.", "No lower state came from starting with parallel or opposed spins."]}, "run_times": {"relaxation_and_ground_state": ["The learned potential PET-MAD, first guess at the structure, which DFT may not use (8 atoms): 10 s on 4 vCPUs (AMD EPYC).", "r²SCAN single point, 9 runs (8 atoms): from 8 s (432 k-points, light settings) to 23 s (432 k-points, spin-polarised, light settings) on 4 vCPUs (AMD EPYC), summing to 2.4 min.", "r²SCAN single point, 2 runs (16 atoms, 216 k-points, spin-polarised, light settings): 12 to 13 s each on 16 vCPUs (AMD EPYC).", "r²SCAN relaxation (8 atoms, 432 k-points, 6 steps): 16 s on 4 vCPUs (AMD EPYC).", "r²SCAN relaxation (8 atoms, 1,024 k-points, 4 steps): 10 s on 16 vCPUs (AMD EPYC).", "r²SCAN single point with band energies (8 atoms, 507 k-points, bands at 164 k-points): 24 s on 4 vCPUs (AMD EPYC).", "r²SCAN single point with density of states (8 atoms, 300 k-points, 2,400-point k-mesh for the density of states): 17 s on 4 vCPUs (AMD EPYC).", "r²SCAN+SOC single point with density of states (8 atoms, 300 k-points, 2,400-point k-mesh for the density of states): 23 s on 16 vCPUs (AMD EPYC).", "Together these used 30 vCPU-minutes."]}}